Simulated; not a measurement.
{"formula": "BAs", "crystal": "BAs", "space_group": "F-43m", "property": "how much a point defect lowers the lattice thermal conductivity", "of": {"defect": "Cl on As's site", "site": "4c (0.25, 0.25, 0.25)", "charge": 0, "unpaired_electrons": 2, "guest's_distance_from_that_site_in_r²SCAN_Å": 0.39, "masses_amu": {"Cl": 35.4, "As": 74.9}, "1e20_per_cm3_as_percent_of_the_atoms": 0.14}, "series": ["Defects on As's site in BAs, at a charge of 0, as scatterers of heat", "Cl on As's site in BAs, at each charge, as a scatterer of heat", "Cl on As's site in different crystals, at a charge of 0, as a scatterer of heat"], "method": {"programs": "VASP 6.6.1 for the forces, phono3py 4.13 for three-phonon scattering and the Boltzmann equation, FourPhonon 1.3 for four-phonon scattering, and our own scripts for the sum over the three lowest branches, isotope scattering (by Tamura's formula), relaxations, force constants and T-matrix", "steps": ["The defect's spin and starting structure were taken from a separate search of ours in VASP, among several structures. By that search's energies in r²SCAN, set against HSE06's band edges, this is its stable charge for Fermi levels from 0.91 to 1.74 eV above the valence-band top, in a gap of 1.83 eV.", "It was relaxed in r²SCAN in supercells of 64 and 216 sites, and from r²SCAN's structure in HSE06 and in PBEsol in 64, each at that method's own lattice constants, with its spin held. Since one k-point can distort a defect in the small supercell, r²SCAN relaxed it there with 4 symmetric ones, and the force that one alone then leaves was taken out of the other two methods' relaxations. Its distances and stretching constants are given for the large supercell in r²SCAN, and for the small one in the other two. ", "In each of those, force constants were calculated for the guest and its first neighbours, and for any far-moved or spin-bearing atoms and their neighbours, by moves of ±0.02 Å, with symmetry used for equivalent atoms. In r²SCAN's small supercell that was done for the nearest 17 atoms, out to about the second neighbours, and every method takes the outer ones' part from there. HSE06 and PBEsol take the change from the small supercell to the large one from r²SCAN. Further out, to about 9 Å, the change in the force constants comes from the defect's strain and the pure crystal's third-order constants.", "Each phonon's rate of scattering is the T-matrix's, which holds to all orders for one defect in an endless crystal (after Mingo and others, 2010). It's averaged over the defect's orientations, multiplied by the concentration, and added to the phonon's other rates. A rate that is given for a frequency is a weighted mean over the phonons within about 12% of it, each scaled to it as the fourth power (or within about 20% and as the square, for the pure crystal's). So near a sharp resonance it can be far from the rate at that very frequency. Mass and bonds interfere, so their separate parts don't add up to the whole. A resonance here is a frequency at which one scattering channel's phase shift rises through an odd multiple of π/2, where that channel scatters as strongly as it can. It may be sharp or very broad, and is counted only if the shift goes on by at least 0.1π before it falls back. The shifts are found with the crystal's spectrum smoothed over about 0.2% of its highest frequency, so a resonance that needs a sharper feature of that spectrum, such as a flat band's edge, isn't counted. In 200 tests on coarser grids of frequencies and wavevectors, 96% gave the same result within 3%. In the others the lowest resonance moved by up to 60%, or was found on only one grid.", "The pure crystal was relaxed in each method, at 0 K and with no thermal expansion. HSE06's was relaxed in r²SCAN with the hybrid's change in the forces and stress added, as found in a supercell of 64 atoms.", "Its harmonic force constants come from moving each atom by ±0.02 Å, in r²SCAN in a supercell of 216 atoms. HSE06's and PBEsol's are those, plus the method's own difference from r²SCAN in 64 atoms. Each supercell has one k-point, away from Γ, and a cutoff of 420 eV. The dipoles' long-range part has VASP's Born charges in PBEsol, and the electronic permittivity in r²SCAN from our DFT code.", "Its third- and fourth-order constants were fitted to the forces in small, randomly shaken supercells, in r²SCAN and in PBEsol. HSE06 has no fit of its own. It takes r²SCAN's, with the third order multiplied by 1.04, the ratio of the two methods' cubic forces in one shaken supercell.", "The conductivity is the lattice's alone, with three-phonon, four-phonon and natural isotope scattering, and is a mean over directions unless one is named. Relaxation times were summed over a mesh of 29,791 wavevectors, except in the three lowest branches, which our own script summed over 6,000 distinct ones that crowd towards Γ. There the three- and four-phonon rates are interpolated, with the three-phonon ones near Γ calculated on meshes two and four times as fine. For longer waves than were calculated, both are taken to fall as the square of the frequency. What the full solution of the Boltzmann equation adds to the relaxation times' result was taken from a mesh of 9,261 wavevectors, and the tunnelling between branches was added."], "known_error": "This method missed our pass mark against measurements at 300 K. For 11 impurities that give few free carriers, r²SCAN's added thermal resistivity is typically off by a factor of 1.6, either way, where the mark was 1.5. The worst three are off by 2.5 to 3, and the conductivity itself typically by 22%. Of 21 pairs of their samples that differ clearly, 15 are in the right order. A twelfth impurity gave no result. The change in the force constants is cut off beyond the nearest atoms, in every method alike. Against r²SCAN's own forces for a frozen sound wave, on ten dopants, that put the bonds' part of the scattering off by about 10% in the middle of the acoustic band, and by a typical factor of 1.5 (2.7 at worst) at the lowest frequencies tested, either way. Against published calculations of 12 defects, r²SCAN's added resistivity is within 40% for nine. For three shallow dopants it's about two to four times smaller than theirs, which we haven't explained."}, "results": {"r²SCAN": {"mean_conductivity_at_300_K_W_per_m_K": {"pure": 1450, "1e17 per cm³": 1410, "1e18 per cm³": 1180, "1e19 per cm³": 503, "1e20 per cm³": 125, "1e21 per cm³": 37.9}, "defects_per_cm3_that_lower_it_by": {"a tenth": 4.9e+17, "half": 4.9e+18}, "with_1e20_defects_per_cm3": {"fall_at_300_K_percent": 91, "added_thermal_resistivity_at_300_K_m_K_per_kW": 7.3, "conductivity_at_300_K_with_part_of_the_scattering_W_per_m_K": {"the change of mass alone": 273, "the change of the bonds alone": 112}, "other_conductivities_W_per_m_K": {"at 200 K": {"pure": 2620, "with_defects": 166}, "at 400 K": {"pure": 882, "with_defects": 106}, "at 600 K": {"pure": 435, "with_defects": 86.3}, "with boundaries that limit free paths to 20 nm, at 300 K": {"pure": 24.7, "with_defects": 18.0}, "with boundaries that limit free paths to 100 nm, at 300 K": {"pure": 111, "with_defects": 44.0}, "with boundaries that limit free paths to 1000 nm, at 300 K": {"pure": 617, "with_defects": 77.4}}, "below_which_half_of_the_heat_is_carried_by_relaxation_times_at_300_K": {"frequency_THz": {"pure": 5.7}, "free_path_nm": {"pure": 870}}, "mean_scattering_rates_of_phonons_at_300_K_per_ns": {"1.5 THz": {"by_the_defects": 0.7, "by_their_mass_alone": 0.06, "by_their_bonds_alone": 0.72, "in_the_pure_crystal": 3.8}, "2 THz": {"by_the_defects": 2.4, "by_their_mass_alone": 0.19, "by_their_bonds_alone": 3.0, "in_the_pure_crystal": 7.9}, "3 THz": {"by_the_defects": 19, "by_their_mass_alone": 1.0, "by_their_bonds_alone": 51, "in_the_pure_crystal": 8.1}, "4 THz": {"by_the_defects": 86, "by_their_mass_alone": 3.9, "by_their_bonds_alone": 110, "in_the_pure_crystal": 4.7}, "6 THz": {"by_the_defects": 59, "by_their_mass_alone": 29, "by_their_bonds_alone": 60, "in_the_pure_crystal": 3.8}, "8 THz": {"by_the_defects": 52, "by_their_mass_alone": 46, "by_their_bonds_alone": 66, "in_the_pure_crystal": 9.2}}}, "lowest_resonance": {"frequency_THz": 3.6}, "the_guest's_neighbours": [{"to": "2 B", "distance_Å": 1.97, "stretching_constant_eV_per_Å2": 2.4}, {"to": "1 B", "distance_Å": 2.68, "stretching_constant_eV_per_Å2": 1.5}, {"to": "1 B", "distance_Å": 2.72, "stretching_constant_eV_per_Å2": 1.9}], "As's_neighbours_in_the_pure_crystal": [{"to": "4 B", "distance_Å": 2.07, "stretching_constant_eV_per_Å2": 8.2}], "principal_stiffnesses_against_moving_that_atom_alone_eV_per_Å2": {"Cl": [3.5, 8.0, 10.7], "As in the pure crystal": [20.2, 20.2, 20.2]}}, "HSE06": {"mean_conductivity_at_300_K_W_per_m_K": {"pure": 1620, "1e17 per cm³": 1580, "1e18 per cm³": 1300, "1e19 per cm³": 527, "1e20 per cm³": 130, "1e21 per cm³": 39.0}, "defects_per_cm3_that_lower_it_by": {"a tenth": 4.4e+17, "half": 4.4e+18}, "with_1e20_defects_per_cm3": {"fall_at_300_K_percent": 92, "added_thermal_resistivity_at_300_K_m_K_per_kW": 7.1, "conductivity_at_300_K_with_part_of_the_scattering_W_per_m_K": {"the change of mass alone": 289, "the change of the bonds alone": 118}, "other_conductivities_W_per_m_K": {"at 200 K": {"pure": 2810, "with_defects": 174}, "at 400 K": {"pure": 1010, "with_defects": 110}, "at 600 K": {"pure": 505, "with_defects": 89.7}, "with boundaries that limit free paths to 20 nm, at 300 K": {"pure": 25.3, "with_defects": 18.3}, "with boundaries that limit free paths to 100 nm, at 300 K": {"pure": 114, "with_defects": 44.7}, "with boundaries that limit free paths to 1000 nm, at 300 K": {"pure": 657, "with_defects": 78.9}}, "below_which_half_of_the_heat_is_carried_by_relaxation_times_at_300_K": {"frequency_THz": {"pure": 5.8}, "free_path_nm": {"pure": 960}}, "mean_scattering_rates_of_phonons_at_300_K_per_ns": {"1.5 THz": {"by_the_defects": 0.68, "by_their_mass_alone": 0.057, "by_their_bonds_alone": 0.7, "in_the_pure_crystal": 3.2}, "2 THz": {"by_the_defects": 2.4, "by_their_mass_alone": 0.18, "by_their_bonds_alone": 2.9, "in_the_pure_crystal": 6.8}, "3 THz": {"by_the_defects": 18, "by_their_mass_alone": 0.96, "by_their_bonds_alone": 42, "in_the_pure_crystal": 7.6}, "4 THz": {"by_the_defects": 83, "by_their_mass_alone": 3.7, "by_their_bonds_alone": 110, "in_the_pure_crystal": 4.7}, "6 THz": {"by_the_defects": 61, "by_their_mass_alone": 27, "by_their_bonds_alone": 61, "in_the_pure_crystal": 3.5}, "8 THz": {"by_the_defects": 54, "by_their_mass_alone": 47, "by_their_bonds_alone": 69, "in_the_pure_crystal": 8.4}}}, "lowest_resonance": {"frequency_THz": 3.6}, "the_guest's_neighbours": [{"to": "2 B", "distance_Å": 1.95, "stretching_constant_eV_per_Å2": 3.4}, {"to": "2 B", "distance_Å": 2.67, "stretching_constant_eV_per_Å2": 1.9}], "As's_neighbours_in_the_pure_crystal": [{"to": "4 B", "distance_Å": 2.06, "stretching_constant_eV_per_Å2": 8.9}], "principal_stiffnesses_against_moving_that_atom_alone_eV_per_Å2": {"Cl": [3.3, 9.8, 11.6], "As in the pure crystal": [21.1, 21.1, 21.1]}}, "PBEsol": {"mean_conductivity_at_300_K_W_per_m_K": {"pure": 1250, "1e17 per cm³": 1230, "1e18 per cm³": 1060, "1e19 per cm³": 485, "1e20 per cm³": 125, "1e21 per cm³": 37.6}, "defects_per_cm3_that_lower_it_by": {"a tenth": 6e+17, "half": 6e+18}, "with_1e20_defects_per_cm3": {"fall_at_300_K_percent": 90, "added_thermal_resistivity_at_300_K_m_K_per_kW": 7.2, "conductivity_at_300_K_with_part_of_the_scattering_W_per_m_K": {"the change of mass alone": 266, "the change of the bonds alone": 111}, "other_conductivities_W_per_m_K": {"at 200 K": {"pure": 2250, "with_defects": 168}, "at 400 K": {"pure": 770, "with_defects": 106}, "at 600 K": {"pure": 382, "with_defects": 84.9}, "with boundaries that limit free paths to 20 nm, at 300 K": {"pure": 24.3, "with_defects": 17.8}, "with boundaries that limit free paths to 100 nm, at 300 K": {"pure": 108, "with_defects": 43.4}, "with boundaries that limit free paths to 1000 nm, at 300 K": {"pure": 569, "with_defects": 76.0}}, "below_which_half_of_the_heat_is_carried_by_relaxation_times_at_300_K": {"frequency_THz": {"pure": 5.4}, "free_path_nm": {"pure": 840}}, "mean_scattering_rates_of_phonons_at_300_K_per_ns": {"1.5 THz": {"by_the_defects": 0.8, "by_their_mass_alone": 0.066, "by_their_bonds_alone": 0.87, "in_the_pure_crystal": 3.5}, "2 THz": {"by_the_defects": 2.7, "by_their_mass_alone": 0.21, "by_their_bonds_alone": 23, "in_the_pure_crystal": 7.3}, "3 THz": {"by_the_defects": 57, "by_their_mass_alone": 1.2, "by_their_bonds_alone": 44, "in_the_pure_crystal": 6.9}, "4 THz": {"by_the_defects": 73, "by_their_mass_alone": 5.2, "by_their_bonds_alone": 97, "in_the_pure_crystal": 4.9}, "6 THz": {"by_the_defects": 57, "by_their_mass_alone": 36, "by_their_bonds_alone": 59, "in_the_pure_crystal": 4.0}, "8 THz": {"by_the_defects": 51, "by_their_mass_alone": 42, "by_their_bonds_alone": 63, "in_the_pure_crystal": 11}}}, "lowest_resonance": {"frequency_THz": 3.0}, "the_guest's_neighbours": [{"to": "2 B", "distance_Å": 1.97}, {"to": "1 B", "distance_Å": 2.62}, {"to": "1 B", "distance_Å": 2.65}], "As's_neighbours_in_the_pure_crystal": [{"to": "4 B", "distance_Å": 2.07, "stretching_constant_eV_per_Å2": 8.4}], "principal_stiffnesses_against_moving_that_atom_alone_eV_per_Å2": {"Cl": [2.4, 7.5, 9.6], "As in the pure crystal": [19.5, 19.5, 19.5]}}}, "agreement": "At 300 K, 1e20 of these defects per cm³ lower the mean conductivity by 91% in r²SCAN, 92% in HSE06 and 90% in PBEsol. So the methods agree closely on the added resistivity, whose largest value is 1.03 times the smallest. Beside that of the As that it replaces, the guest's mean stiffness is 63% lower in r²SCAN, 61% lower in HSE06 and 67% lower in PBEsol. In every method the change of the bonds alone scatters more than that of mass. The lowest resonance is at 3.6 THz in r²SCAN, 3.6 THz in HSE06 and 3.0 THz in PBEsol.", "structure": {"host": {"cell_in_Å": {"r²SCAN": {"a": 4.787}, "HSE06": {"a": 4.768}, "PBEsol": {"a": 4.778}}, "sites_in_r²SCAN": [["B", "4a", 0.0, 0.0, 0.0], ["As", "4c", 0.25, 0.25, 0.25]], "starting_structure": "a measured one from the Crystallography Open Database"}, "the_guest's_place_in_r²SCAN_as_fractions_of_the_cell": [0.246, 0.246, 0.331], "nearby_atoms_in_r²SCAN_in_Å_from_the_guest_with_x_along_a_and_y_in_the_plane_of_a_and_b": [["Cl", 0.0, 0.0, 0.0], ["B", 1.23, -1.2, 0.95], ["B", -1.2, 1.23, 0.95], ["B", -1.4, -1.4, -1.82], ["B", 1.43, 1.43, -1.82], ["As", 0.0, -2.41, 2.05], ["As", -2.41, 0.0, 2.05], ["As", 2.44, 0.04, 2.05], ["As", 0.04, 2.44, 2.05], ["As", 2.37, -2.34, -0.39], ["As", -2.34, 2.37, -0.39], ["As", -2.4, -2.4, -0.4], ["As", 2.43, 2.43, -0.41], ["B", -1.19, -1.19, 3.23], ["B", 1.22, 1.22, 3.23], ["As", -2.39, 0.01, -2.82], ["As", 0.01, -2.39, -2.82]]}, "notes": {"on all the methods": ["These values are for this defect alone, spread at random, with no clusters or precipitates. The higher concentrations may be far more than the crystal can dissolve.", "Scattering by the defect's spin, or by its hopping between equivalent distortions, is left out.", "Spin–orbit coupling is left out.", "In r²SCAN, the added resistivity at 1e20 per cm³ changes by 4.5% without the finest mesh of wavevectors, by relaxation times, and by 1.5% if the second neighbours' own force constants come from the strain alone.", "In the small supercell, one k-point leaves a force of up to 0.19 eV/Å in r²SCAN on the structure that was relaxed with several. So the defect feels its periodic images strongly there, and the other methods' differences from r²SCAN are less sure.", "The pure crystal's own force constants and scattering rates were calculated once beforehand, in 80 core-hours, which the runs below leave out."]}, "run_times": ["r²SCAN relaxation in VASP, 2 runs (64 to 216 atoms): 301 to 775 s each on 32 vCPUs (AMD EPYC).", "r²SCAN relaxation in VASP (64 atoms): 79 s on 16 vCPUs (AMD EPYC).", "r²SCAN force constants in VASP, 2 runs (64 atoms): 314 to 1,293 s each on 16 vCPUs (Intel Xeon).", "the change in the force constants, and the supercell's stability, 4 runs: 1 to 2 s each on 4 vCPUs (AMD EPYC, Intel Xeon).", "r²SCAN force constants in VASP, 8 runs (216 atoms): 803 to 1,633 s each on 32 vCPUs (AMD EPYC, Intel Xeon).", "the T-matrix, and the Boltzmann equation in phono3py, 3 runs: 260 to 473 s each on 16 vCPUs (AMD EPYC, Intel Xeon).", "the scattering's phase shifts, for any resonances, 3 runs: 78 to 93 s each on 16 vCPUs (AMD EPYC).", "HSE06 relaxation in VASP (64 atoms): 604 s on 16 vCPUs (AMD EPYC).", "HSE06 single point, with the orbitals' phases, in VASP (64 atoms): 247 s on 16 vCPUs (Intel Xeon).", "HSE06 force constants in VASP, 3 runs (64 atoms): 809 to 1,537 s each on 16 vCPUs (Intel Xeon).", "PBEsol relaxation in VASP (64 atoms): 102 s on 16 vCPUs (Intel Xeon).", "PBEsol force constants in VASP (64 atoms): 820 s on 16 vCPUs (Intel Xeon)."]}